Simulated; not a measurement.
{"reaction": "[InI]2 → 2 InI", "what": "Splitting the dimer of indium monoiodide, in the gas", "about": "Each species is calculated as one uncharged molecule in vacuum, in its lowest form found, whatever its form in a real solid, liquid or vapour. Molecules are chosen to fill series, and some have never been made.", "series": ["Splitting the dimer of MI, in the gas", "Splitting the dimer of InZ, in the gas"], "method": {"program": "The DFT code, in Gaussian basis sets, with all electrons and scalar relativity (X2C).", "structures": "Shapes, conformers and spins were searched with the learned potential OrbMol-v2. The lowest few of each spin were then relaxed in PBE0-D3(BJ), which also gave the harmonic vibrations. That used x2c-TZVPPall on C and H, and the energies' basis on other atoms.", "energies": "Single points on those structures, each with a search for lower electronic states, in x2c-TZVPPall (quadruple zeta from K on) with added diffuse functions, and with no counterpoise correction. Open shells are unrestricted, and so is a singlet where that lowers it. Each species has the spin that is lowest in ωB97M-V, which is the main method. ωB97M(2) is a double hybrid.", "CCSD(T)": "On restricted Hartree–Fock orbitals, in x2c-TZVPPall, plus MP2's change on going to x2c-QZVPPall with added diffuse functions. Hf to Hg instead have cc-pwCVTZ-PP and cc-pwCVQZ-PP, with core potentials. The valence is correlated, with any shells just under it, and the rest is frozen. It isn't extrapolated to a complete basis.", "thermal_terms": "An ideal gas at 1 bar, of rigid rotors with PBE0-D3(BJ)'s unscaled harmonic vibrations. The entropy of modes under about 100 cm⁻¹ is damped by Grimme's formula. Only one conformer counts, so entropies and free energies of floppy molecules are rough. All the methods share these terms, and the spin–orbit shift.", "charges_and_bond_orders": "Intrinsic charges and spin populations come from the DFT code's own form of intrinsic atomic orbitals, and bond orders are Wiberg–Mayer indices in similar orbitals.", "spin_orbit_coupling": "Its shift is that of self-consistent two-component PBE0, in a triple-zeta basis with spin–orbit core potentials on heavy atoms. A light degenerate radical has its first-order lowering instead, and a free F, Cl or Br atom has its hydride's shift plus that lowering (an atom's from the DFT code's built-in PBE atom)."}, "check_against_measurements": "On 20 measured enthalpies of splitting dimers (halides of Li, Na, K, Al, Ga, In, Sn and Fe, and Al2Me6), ωB97M-V is off by a mean of 5 kJ/mol (3.1%), and passes the marks that were set beforehand. Its changes between like molecules are 14% off, and 28 of the 28 clear ones have the right sign. The other methods' mean errors are PBE0-D3(BJ) 3.7%, r²SCAN-D4 3.7%, ωB97M(2) 2.9%, CCSD(T) 1.5% on 12. CCSD(T)'s leaves out 2 cases with a free Cu atom or opposed spins, withheld by a rule made after this check showed that such values can be far off.", "check_of_the_search": "Of 139 random reactions that were searched again, with 2.5 times the effort and other random starts, 0 of 263 species and 2 of 32 saddles came out over 4 kJ/mol lower. The largest fall in a barrier was 41 kJ/mol (13%). The reaction enthalpies moved by a mean of 0.1 kJ/mol (0.04%). That leaves out 1 whose repeat hadn't ended.", "products_less_reactants": {"enthalpy_at_298_K_kJ_per_mol": {"ωB97M-V": 79.7, "PBE0-D3(BJ)": 85.4, "r²SCAN-D4": 82.3, "ωB97M(2)": 79.8, "CCSD(T)": 80.3}, "agreement": "The 5 values agree on its sign. They span 6 kJ/mol, or 7% of ωB97M-V's.", "its_parts_kJ_per_mol": {"ωB97M-V electronic energy": 83.4, "spin–orbit shift": -1.3, "PBE0-D3(BJ) zero-point energy": -0.8, "heating to 298 K": -1.6}, "PBE0-D3(BJ)_entropy_at_298_K_J_per_mol_K": 131, "ωB97M-V_Gibbs_energy_at_1_bar_kJ_per_mol": {"298 K": 41, "500 K": 11, "700 K": -19}, "D3(BJ)_dispersion's_part_of_PBE0's_value_kJ_per_mol": 12.0}, "ceilings_on_the_rate": {"method": "A rough ceiling, as no path was searched: the equilibrium constant, times the rate at which the two products would rejoin if every collision of hard spheres 5 Å across did so, and at most kT/h. A barrier to rejoining, a change of spin or the need to line up makes the real rate lower, perhaps by powers of ten. It's the forward rate alone, in the high-pressure limit, so a small molecule at a reactor's pressure can be far slower, and a surface far faster. The rates aren't checked against measurements, and an error of 10 kJ/mol changes one 8-fold at 300 °C. The methods share their entropies, whose error can be tenfold too, and isn't in the spread.", "200 °C": {"log10_of_the_rate_per_s": {"ωB97M-V": 7.6, "PBE0-D3(BJ)": 7.0, "r²SCAN-D4": 7.3, "ωB97M(2)": 7.6, "CCSD(T)": 7.5}, "spread_across_methods_in_powers_of_ten": 0.6, "in_ωB97M-V": {"set_by": "the products' parting", "ΔH_kJ_per_mol": 78, "log10_of_the_prefactor_of_exp(−ΔH/RT)_per_s": 16.2}}, "300 °C": {"log10_of_the_rate_per_s": {"ωB97M-V": 9.2, "PBE0-D3(BJ)": 8.7, "r²SCAN-D4": 9.0, "ωB97M(2)": 9.2, "CCSD(T)": 9.2}, "spread_across_methods_in_powers_of_ten": 0.5, "in_ωB97M-V": {"set_by": "the products' parting", "ΔH_kJ_per_mol": 77, "log10_of_the_prefactor_of_exp(−ΔH/RT)_per_s": 16.3}}, "400 °C": {"log10_of_the_rate_per_s": {"ωB97M-V": 10.3, "PBE0-D3(BJ)": 9.9, "r²SCAN-D4": 10.1, "ωB97M(2)": 10.3, "CCSD(T)": 10.3}, "spread_across_methods_in_powers_of_ten": 0.4, "in_ωB97M-V": {"set_by": "the products' parting", "ΔH_kJ_per_mol": 77, "log10_of_the_prefactor_of_exp(−ΔH/RT)_per_s": 16.3}}}, "species": [{"species": "[InI]2", "name": "indium monoiodide dimer", "formula": "I2In2", "spin": "singlet", "starts_relaxed": {"by the learned potential": 48, "by DFT, until clearly higher": 3}, "in_PBE0-D3(BJ)": {"bonds_to_the_centre": [{"ligand": "I", "count": 2, "binds": "bridging", "distances_Å": {"In–I": [3.053, 3.053]}, "sum_of_those_bonds'_orders": 1.21, "ligand's_intrinsic_charge_e": -0.26}], "angles_degrees": {"I–In–I": [90]}, "distance_between_the_centres_Å": 4.316, "bond_order_between_the_centres": 0.0, "centre's_charge_e": {"intrinsic": 0.26, "Bader": 0.61}, "dipole_moment_D": 0.01, "highest_filled_level_eV": -6.29, "orbital_gap_eV": 4.35, "zero_point_energy_kJ_per_mol": 2.9, "entropy_at_298_K_J_per_mol_K": 404, "strongest_harmonic_infrared_bands_[cm⁻¹,km/mol]": [[118, 72]], "atoms_Å": "In 0.000 0.000 0.000; I -1.594 -2.604 0.024; In -0.054 -3.522 2.495; I 1.536 -0.915 2.476"}}, {"species": "InI", "name": "indium monoiodide", "formula": "IIn", "spin": "singlet", "spins_tried": ["singlet", "triplet"], "starts_relaxed": {"by the learned potential": 14, "by DFT, until clearly higher": 2}, "in_PBE0-D3(BJ)": {"bonds_to_the_centre": [{"ligand": "I", "count": 1, "distances_Å": {"In–I": 2.774}, "bond_order": 1.13, "relaxed_force_constant_N_per_m": 106, "ligand's_intrinsic_charge_e": -0.31}], "centre's_charge_e": {"intrinsic": 0.31, "Bader": 0.58}, "dipole_moment_D": 3.52, "highest_filled_level_eV": -6.82, "orbital_gap_eV": 4.83, "zero_point_energy_kJ_per_mol": 1.0, "entropy_at_298_K_J_per_mol_K": 268, "strongest_harmonic_infrared_bands_[cm⁻¹,km/mol]": [[173, 33]], "atoms_Å": "In 0.000 0.000 0.000; I -1.720 -2.148 -0.343"}}], "notes_on_the_results": {"remarks": ["The dimer is bridged by 2 I."]}, "run_times": ["search over shapes, conformers and spins, with the learned potential OrbMol-v2, 2 runs (2 to 4 atoms): 19 s each on 4 vCPUs (AMD EPYC).", "PBE0-D3(BJ) relaxations and vibrations, in the DFT code, 2 runs (2 to 4 atoms): 97 to 500 s each on 4 vCPUs (AMD EPYC).", "single points in four functionals, with PBE0's charges and bond orders, in the DFT code, 2 runs (2 to 4 atoms): 69 to 210 s each on 4 vCPUs (AMD EPYC).", "PBE0 single points without and with spin–orbit coupling, in the DFT code, 2 runs (2 to 4 atoms): 9 to 17 s each on 4 vCPUs (AMD EPYC).", "CCSD(T) in a triple-zeta basis, and MP2 in a quadruple-zeta one, in the DFT code (4 atoms): 41 s on 16 vCPUs (AMD EPYC).", "CCSD(T) in a triple-zeta basis, and MP2 in a quadruple-zeta one, in the DFT code (2 atoms): 6 s on 8 vCPUs (AMD EPYC)."]}